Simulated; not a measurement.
{"formula": "AlMoF6", "space_group": "Fm-3m", "property": "band gap and magnetic moments under pressure", "method": {"name": "r²SCAN+U (U = 2.7 eV on Mo), from cells of slightly less and more volume with the shape and atoms relaxed, at 0 K", "program": "dft", "known_error": "In our tests of r²SCAN on nine mostly stiff crystals without moments, the gap's dE/d ln V was on average 1.0 eV from the measured one and its dE/dP 7 meV per GPa, though a soft crystal's error per GPa can be many times that, and those tests say nothing of a magnet's slopes."}, "notes": ["The remaining notes are on the crystal's structure and ground state.", "The gap in r²SCAN+U may be too narrow, but a U on Mo or W can also open a gap in a crystal that is really a metal.", "r²SCAN+U can choose the wrong magnetic order, or give one to a crystal that really has none."], "caution": "Some of these results are doubtful; see the notes after them.", "values": {"gap_slope_with_pressure_meV_per_GPa": 34.3, "gap_slope_with_log_volume_eV": -4.04, "least_direct_gap_slope_with_log_volume_eV": -4.04, "log_moment_slope_with_log_volume": 0.04, "hydrostatic_bulk_modulus_GPa": 118}, "structure": {"cell": {"a": 7.715}, "sites": [["Al", "4a", 0, 0, 0], ["Mo", "4b", 0.5, 0.5, 0.5], ["F", "24e", 0.2333, 0, 0]], "relaxed_in": "r²SCAN+U (U = 2.7 eV on Mo)", "starting_structure": "a calculated one, made by putting other elements into a structure from the Materials Project or the Crystallography Open Database and relaxing it with the learned potential PET-OMat"}, "ground_state": {"method": "r²SCAN+U", "program": "dft", "energy_above_hull_meV_per_atom": 25, "band_gap_eV": 4.62, "magnetic_order": "antiferromagnetic"}, "notes_on_the_results": {"notes": ["With 2% less and more volume (steps of 0.02 in ln V), and the shape and atoms relaxed, in the same magnetic order, the pressure changes by +2.46 and −2.25 GPa, which is a bulk modulus of 118 GPa.", "The r²SCAN+U gap changes by +82 meV when squeezed and by −80 meV when stretched, so dE/d ln V is −4.04 eV and dE/dP is 34.3 meV per GPa.", "The gap stays direct, so the least direct gap has nearly the same slope.", "The integral of the spin density's size, which is 0.38 μB per atom, changes by −0.08% when squeezed and by +0.08% when stretched, so d ln m/d ln V is 0.04.", "Its elastic constants didn't settle whether the structure is mechanically stable, and these results are for it with its symmetry kept."]}, "run_times": {"this_property": ["r²SCAN+U relaxation in a fixed cell, 5 runs (16 atoms, 245 k-points, spin-polarised): from 6 s (2 steps) to 14 s (3 steps) on 16 vCPUs (AMD EPYC), summing to 48 s.", "r²SCAN+U single point with band energies, 3 runs (16 atoms, 245 k-points, spin-polarised): from 9 s (bands at 27 k-points) to 11 s (bands at 30 k-points) on 16 vCPUs (AMD EPYC), summing to 30 s.", "Together these used 21 vCPU-minutes."]}}